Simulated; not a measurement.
{"formula": "Bi3B5O12", "space_group": "Pnma", "property": "point defect", "of": {"defect": "interstitial H"}, "method": {"name": "r²SCAN+rVV10 supercell at one k-point, searched from several starting structures in PBEsol, corrected for its size, and set against HSE06's band edges", "program": "VASP 6.6.1, with our DFT code for the band edges and the permittivity, and pydefect 0.10.1 for the correction", "known_error": "Hydrogen's levels were 0.07 eV from measured ones on average in eight semiconductors, though in wide gaps it came out deep where a shallow state is also seen; formation energies were 0.5 eV off for Schottky and Frenkel pairs, nearly all in halides, and a like calculation of neutral oxygen vacancies was 0.8 eV off."}, "notes": ["Charges from +1 to −1 were calculated, in a supercell of 160 atoms whose images lie 10.1 Å apart. There, at one mean-value k-point, away from Γ, VASP relaxed eleven defect structures with PBEsol, and then, with r²SCAN+rVV10, the best at each charge that the defect held. A relaxation stops, often at its first step in the second functional, once it is predicted to gain under 4 meV more in the first or 8 meV in the second, and that gain is counted. One that runs out of steps may have up to 50 meV left. The size correction (after Kumagai and Oba) uses a static permittivity of 9.3 to 16.3 by axis.", "Only its likeliest places were calculated, so a lower one may have been missed. Only the nearest neighbours are listed, so longer bonds may be left out. In such a compound of Bi, HSE06's gap may be too wide as well as too narrow, and the levels' depths err with it. The edges' error also passes into the formation energies of charged states, and of those with a shallow or localised carrier.", "The remaining notes are on the crystal's structure and ground state.", "Without spin–orbit coupling, a wide gap in r²SCAN+rVV10 of an oxide of Bi is typically within about 10% of the measured edge of absorption.", "With spin–orbit coupling a gap in r²SCAN+rVV10 is usually too narrow, so it needn't be nearer the real one than the gap without."], "caution": "The crystal's structure or ground state is in some doubt; see the notes after the results.", "structure": {"cell": {"a": 6.524, "b": 7.714, "c": 18.446}, "sites": [["Bi", "4c", 0.0374, 0.25, 0.1857], ["Bi", "8d", 0.0136, 0.5149, 0.5968], ["B", "4c", 0.2043, 0.25, 0.9888], ["B", "4c", 0.3315, 0.25, 0.4812], ["B", "4c", 0.4352, 0.25, 0.6109], ["B", "8d", 0.1285, 0.5954, 0.2313], ["O", "4c", 0.0291, 0.25, 0.0405], ["O", "4c", 0.1378, 0.25, 0.9141], ["O", "4c", 0.1849, 0.25, 0.4265], ["O", "4c", 0.276, 0.25, 0.5532], ["O", "4c", 0.3399, 0.25, 0.1476], ["O", "4c", 0.3789, 0.25, 0.7692], ["O", "8d", 0.1126, 0.5932, 0.1569], ["O", "8d", 0.1488, 0.057, 0.2666], ["O", "8d", 0.1739, 0.5914, 0.5011]], "relaxed_in": "r²SCAN+rVV10", "starting_structure": "a calculated one from the Materials Project"}, "values": {"host_band_gap_eV": 4.7, "stable_charges": [1, -1], "transition_levels": [{"charges": "+1/-1", "above_valence_band_eV": 3.1, "below_conduction_band_eV": 1.6}], "formation_energy_with_fermi_level_at_valence_band_top_eV": {"+1": -1.88, "-1": 4.31}, "formation_energy_with_fermi_level_in_mid_gap_eV": 0.47, "growth_for_these_energies": {"favours_the_defect": "most", "chemical_potentials_from_elements_at_0_K_eV": {"H": -0.71}, "in_equilibrium_with": ["H₂ gas at 1000 K and 1 bar"]}}, "ground_state": {"method": "r²SCAN+rVV10", "program": "our DFT code", "energy_above_hull_meV_per_atom": 16, "magnetic_order": "none"}, "notes_on_the_results": {"notes": ["Aligned by the mean electrostatic potential, HSE06's valence-band top lies 0.57 eV below r²SCAN+rVV10's, and its conduction-band bottom 0.31 eV above r²SCAN+rVV10's, whose gap is 3.82 eV with the supercell's settings. These values leave out spin–orbit coupling, which narrows the ground state's gap by 0.42 eV. Unless it is said below, a deep level stays put while those edges move, so its depth changes by that edge's shift.", "The level (+1/−1) takes more than one electron at once (negative U), and there the charge 0 lies 0.33 eV higher with its electron self-trapped (and its self-interaction taken out).", "At a charge of +1, it has 1 O at 1.00 Å, and one Bi atom has moved 0.7 Å away from it. At a charge of −1, it has 1 B at 1.24 Å.", "The following capture's numbers are only for information, and aren't settled, since one of its two states is never stable. At a charge of 0 the defect can capture a hole from the valence-band top, which frees 3.43 eV. The atoms then move, by 7.4 amu^½ Å in mass-weighted distance, and give 1.42 eV to phonons, so the emission peaks at 2.01 eV. Of that relaxation, 0.16 eV is the correction for the cell's size, mostly for the ions' polarisation beyond it. The motion and its forces are only those within the cell. By the forces that set off that motion, the phonons' mean energy is 51 meV, and so the Huang–Rhys factor is 28. That makes the band 0.63 eV wide at half its height in the cold, and 0.73 eV at 300 K. The two states' parabolas cross 0.71 eV up, which is the classical barrier to capture without light. Any error in HSE06's gap passes into these energies. This capture is at the level (+1/0), 3.43 eV above the valence-band top and 1.27 eV below the conduction-band bottom. That isn't among the levels above, since the state at a charge of 0 misses being stable by 0.33 eV where it comes nearest. In that state the electron traps itself. 71% of its orbital is on one Bi. The Bi's 4 bonds to O, of 2.17 to 2.58 Å, change by between −0.22 and +0.46 Å. The Bi moves 0.39 Å relative to those neighbours.", "With the Fermi level at the valence-band top, the formation energy is 1.55 eV at a charge of 0. By these runs that charge is never stable.", "H₂ is taken as no richer than at 1000 K and 1 bar, and all else is at 0 K. Steam and hydrogen's other gaseous compounds are counted only as solids at 0 K, so in a crystal that hydrogen reduces easily the true formation energy is higher. With the Fermi level less than 1.88 eV above the valence-band top, or less than 0.39 eV below the conduction-band bottom, its energy is below zero, so it would form until it had pushed the Fermi level back.", "The remaining notes are on the crystal's structure and ground state.", "The ground state's band edges weren't searched for again with spin–orbit coupling, so its gap with that may be too wide."]}, "run_times": {"this_property": ["Our DFT code, r²SCAN single point, 2 runs (80 atoms): 17 s (12 k-points) and 36 s (48 k-points) on 16 vCPUs (AMD EPYC).", "Our DFT code, r²SCAN single point with band energies, 3 runs (80 atoms, 12 k-points): from 23 s (bands at 7 k-points) to 51 s (bands at 22 k-points) on 16 vCPUs, summing to 1.7 min.", "Our DFT code, HSE06 single point with band energies (80 atoms, 9 k-points, bands at 5 k-points): 8.7 min on 32 vCPUs (AMD EPYC).", "Our DFT code, r²SCAN single point with band energies (80 atoms, 30 k-points, bands at 4 k-points): 28 s on 16 vCPUs (Intel Xeon Platinum 8375C).", "Our DFT code, r²SCAN DFPT Γ-point phonons, permittivity and Born charges with their ground state (80 atoms, 12 k-points, further k-points of its own for the field's response): 4.8 min on 16 vCPUs (AMD EPYC).", "pydefect, finite-size charge corrections, 19 runs: 2 to 12 s each on 4 vCPUs, summing to 93 s.", "Its runs, timed or not, include those on the perfect crystal, and any on an element, but not those behind its hull of competing phases."]}}